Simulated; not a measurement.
{"conductor": "Ni2Al3 (D513)", "space_group": "P-3m1 (164)", "shape": "a free-standing (11-20) film", "atoms_in_the_bare_cut's_repeat": "Al12Ni8", "nominal_thickness_nm_at_r²SCAN's_lattice": 0.8, "series": ["The (11-20) films of Ni2Al3 (D513)", "Conductors' bare films of about 0.7 nm in thickness"], "about": "The ballistic conductance counts the channels that are open along the current, with the atoms at rest. It's the most that this perfect periodic structure could pass, with ideal contacts, and isn't a resistivity: a real line conducts far less once it's longer than a mean free path, and roughness can scatter its surface's states most.", "method": "Plane-wave PAW DFT in VASP, in r²SCAN, PBEsol and RPBE, at 450 eV, with the datasets Al and Ni, about 15 Å of vacuum and no dipole correction. The structure is r²SCAN's, and in PBEsol and RPBE it's scaled evenly to that method's own bulk volume, without being relaxed again. The self-consistent run, which gives the work function, has a Gaussian smearing of 0.06 eV, and k-points that span 60 Å or more. In its fixed potential we took the bands and their slopes at 140 k-points in r²SCAN. Our own script then continued each level linearly across its cell of that mesh, found the chemical potential at 300 K, and averaged the number of open channels over the electrons' energies. The bulk's values are calculated likewise, along the same direction. The nominal thickness is that of a layer that holds the conductor's atoms at the bulk's mean volume for an atom. The excess energy is at 0 K, over as much of the bulk crystal as its atoms make. 1 fΩ m² is 10⁻¹⁵ Ω m², and one quantum is 77.5 µS.", "structure_found_by": "It's a flat cut through the crystal. It keeps r²SCAN's bulk lattice along its plane, in the shortest repeat. PBEsol relaxed all its atoms, both as cut and from a shaken start with no symmetry. The shaken one ended no lower, to within 7 meV, so r²SCAN then relaxed the other. Longer repeats and other packings weren't searched, so it needn't be the lowest form, and a real film might reconstruct or break up. r²SCAN's relaxation has 0.1 eV of smearing, and k-points that span 40 Å or more. With those it also tried a start with parallel moments and one with mixed signs. No moment of 0.1 μB stayed that lowers the cell by 3 meV, so the final runs start with no spin.", "tests": "Our sums gave free electrons' exact conductance within 1% in one, two and three dimensions, but they can miscount at a node or a small gap, usually upwards, unless the mesh there is very fine. Several metals' bulk conductances are within about 1% of those that a second code, our DFT code, gave by another method, and CoSi's and CuAl2's within 3%. A finer mesh moved most tested bulks' by at most about 1%. In seven films, of Cu, Ru, Mo, NiAl, MoP, CoSi and NbAs, a cutoff of 600 eV, 5 Å more vacuum, denser k-points or a finer mesh for the bands moved r²SCAN's conductance by at most 1.1%, its excess energy by 0.4% and its work function by 0.03 eV (0.7%). ", "lab_check": "The conductance hasn't been checked against measurements. The work functions missed our check, on 24 clean faces of ten elements, in films of 1.5 nm or more, against Derry, Kern and Worth's recommended values (as arXiv:1902.07811 quotes them). On average r²SCAN's were 0.28 eV (5.9%) off, PBEsol's 0.20 eV (4.2%) and RPBE's 0.41 eV (8.7%), mostly too low, where our mark was 5%. Their changes between faces were 38 to 43% off, against a mark of 35%, though about 89% had the right sign.", "results": {"r²SCAN": {"ballistic_conductance_along": {"[0001]": {"in_quanta_of_2e2_over_h_per_nm_of_width": 6.52, "per_area_of_the_cross_section_per_fOhm_m2": 0.632, "the_bulk's_per_fOhm_m2": 0.427, "over_the_bulk's": 1.48, "quanta_with_the_chemical_potential_shifted_by_eV": {"-0.2": 7.15, "-0.1": 6.61, "+0.1": 6.7, "+0.2": 6.66}, "conductivity_over_the_bulk's_if_all_states_had_one_lifetime": 1.26}, "[1-100]": {"in_quanta_of_2e2_over_h_per_nm_of_width": 7.09, "per_area_of_the_cross_section_per_fOhm_m2": 0.687, "the_bulk's_per_fOhm_m2": 0.575, "over_the_bulk's": 1.19, "quanta_with_the_chemical_potential_shifted_by_eV": {"-0.2": 7.21, "-0.1": 6.72, "+0.1": 7.53, "+0.2": 7.46}, "conductivity_over_the_bulk's_if_all_states_had_one_lifetime": 0.794}}, "density_of_states_at_the_chemical_potential_per_eV_and_atom_of_the_conductor": 0.368, "the_bulk's_density_of_states": 0.245, "work_function_eV": 4.75, "excess_energy_eV_per_atom": 0.393, "excess_energy_per_nominal_surface_J_m2": 1.87}, "PBEsol": {"lengths_scaled_by": 1.0001, "ballistic_conductance_along": {"[0001]": {"in_quanta_of_2e2_over_h_per_nm_of_width": 6.63, "per_area_of_the_cross_section_per_fOhm_m2": 0.642, "the_bulk's_per_fOhm_m2": 0.462, "over_the_bulk's": 1.39, "quanta_with_the_chemical_potential_shifted_by_eV": {"-0.2": 7.24, "-0.1": 6.6, "+0.1": 6.87, "+0.2": 6.77}, "conductivity_over_the_bulk's_if_all_states_had_one_lifetime": 1.19}, "[1-100]": {"in_quanta_of_2e2_over_h_per_nm_of_width": 7.16, "per_area_of_the_cross_section_per_fOhm_m2": 0.693, "the_bulk's_per_fOhm_m2": 0.605, "over_the_bulk's": 1.15, "quanta_with_the_chemical_potential_shifted_by_eV": {"-0.2": 7.3, "-0.1": 6.79, "+0.1": 7.68, "+0.2": 7.48}, "conductivity_over_the_bulk's_if_all_states_had_one_lifetime": 0.766}}, "density_of_states_at_the_chemical_potential_per_eV_and_atom_of_the_conductor": 0.411, "the_bulk's_density_of_states": 0.273, "work_function_eV": 4.73, "excess_energy_eV_per_atom": 0.394, "excess_energy_per_nominal_surface_J_m2": 1.87}, "RPBE": {"lengths_scaled_by": 1.017, "ballistic_conductance_along": {"[0001]": {"in_quanta_of_2e2_over_h_per_nm_of_width": 6.44, "per_area_of_the_cross_section_per_fOhm_m2": 0.613, "the_bulk's_per_fOhm_m2": 0.449, "over_the_bulk's": 1.36, "quanta_with_the_chemical_potential_shifted_by_eV": {"-0.2": 7.13, "-0.1": 6.55, "+0.1": 6.6, "+0.2": 6.54}, "conductivity_over_the_bulk's_if_all_states_had_one_lifetime": 1.17}, "[1-100]": {"in_quanta_of_2e2_over_h_per_nm_of_width": 6.95, "per_area_of_the_cross_section_per_fOhm_m2": 0.662, "the_bulk's_per_fOhm_m2": 0.584, "over_the_bulk's": 1.13, "quanta_with_the_chemical_potential_shifted_by_eV": {"-0.2": 7.19, "-0.1": 6.69, "+0.1": 7.56, "+0.2": 7.48}, "conductivity_over_the_bulk's_if_all_states_had_one_lifetime": 0.767}}, "density_of_states_at_the_chemical_potential_per_eV_and_atom_of_the_conductor": 0.419, "the_bulk's_density_of_states": 0.286, "work_function_eV": 4.54, "excess_energy_eV_per_atom": 0.33, "excess_energy_per_nominal_surface_J_m2": 1.51}}, "agreement_on_the_conductance_per_area": {"[0001]": {"range_across_methods_as_percent_of_their_mean": 5, "it_is": "above the bulk's in every method"}, "[1-100]": {"range_across_methods_as_percent_of_their_mean": 5, "it_is": "above the bulk's in every method"}}, "inside_the_film": {"about": "In r²SCAN. The shares of the conductance along [0001] weigh each state by its projections on the atoms' spheres, which favour d orbitals.", "layers": 4, "spacings_of_the_top_layers_in_the_bulk_and_here_A": [[2.0, 1.974], [2.0, 2.004], [2.0, 1.974]], "percent_of_the_conductance_by_layer_from_the_top": [["Al3Ni2", 27.6], ["Al3Ni2", 22.4], ["Al3Ni2", 22.4], ["Al3Ni2", 27.6]]}, "structure_in_r²SCAN": {"repeat_A": [[4.8657, 0.0, 0.0], [0.0, 6.9292, 0.0]], "currents'_directions": {"[0001]": [1.0, 0.0, 0.0], "[1-100]": [0.0, 1.0, 0.0]}, "atoms_A": [["Ni", 4.178, 1.139, 7.574], ["Ni", 0.688, 5.791, 7.574], ["Al", 1.722, 1.115, 7.503], ["Al", 3.143, 5.814, 7.503], ["Al", 0.0, 3.465, 7.464], ["Ni", 4.139, 4.606, 9.509], ["Ni", 0.727, 2.324, 9.509], ["Al", 1.711, 4.626, 9.475], ["Al", 3.155, 2.304, 9.475], ["Al", 0.0, 0.0, 9.523], ["Ni", 4.139, 1.141, 11.491], ["Ni", 0.727, 5.788, 11.491], ["Al", 1.711, 1.161, 11.525], ["Al", 3.155, 5.768, 11.525], ["Al", 0.0, 3.465, 11.477], ["Ni", 4.178, 4.603, 13.426], ["Ni", 0.688, 2.326, 13.426], ["Al", 1.722, 4.58, 13.497], ["Al", 3.143, 2.35, 13.497], ["Al", 0.0, 0.0, 13.536]]}, "run_times": ["r²SCAN relaxation of a bulk crystal, in VASP, 2 runs (5 atoms): 68 to 247 s each on 16 vCPUs (AMD EPYC).", "r²SCAN bands of a bulk crystal, in VASP (5 atoms): 416 s on 32 vCPUs (AMD EPYC).", "PBEsol relaxation of a bulk crystal, in VASP, 2 runs (5 atoms): 26 to 65 s each on 16 vCPUs (Intel Xeon).", "PBEsol bands of a bulk crystal, in VASP (5 atoms): 139 s on 32 vCPUs (AMD EPYC).", "RPBE relaxation of a bulk crystal, in VASP, 2 runs (5 atoms): 31 to 54 s each on 16 vCPUs (AMD EPYC).", "RPBE bands of a bulk crystal, in VASP (5 atoms): 192 s on 32 vCPUs (AMD EPYC).", "PBEsol relaxation of a film, in VASP, 2 runs (20 atoms): 238 to 516 s each on 32 vCPUs (AMD EPYC).", "r²SCAN relaxation of a film, in VASP (20 atoms): 1,078 s on 32 vCPUs (AMD EPYC).", "r²SCAN single point of a film, in VASP, 2 runs (20 atoms): 804 to 941 s each on 32 vCPUs (AMD EPYC, Intel Xeon).", "r²SCAN bands of a film, in VASP (20 atoms): 2,356 s on 32 vCPUs (AMD EPYC).", "r²SCAN single point of a bulk crystal, in VASP (5 atoms): 814 s on 16 vCPUs (AMD EPYC).", "PBEsol bands of a film, in VASP (20 atoms): 941 s on 32 vCPUs (AMD EPYC).", "PBEsol single point of a bulk crystal, in VASP (5 atoms): 214 s on 16 vCPUs (AMD EPYC).", "RPBE bands of a film, in VASP (20 atoms): 784 s on 32 vCPUs (AMD EPYC).", "RPBE single point of a bulk crystal, in VASP (5 atoms): 335 s on 16 vCPUs (AMD EPYC)."]}